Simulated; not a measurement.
{"formula": "Cu2Ta4O11", "space_group": "C2/c", "property": "band gap", "method": {"name": "HSE06, without phonons or spin–orbit coupling, but for the values that name the coupling", "program": "dft", "known_error": "In our tests on 25 oxides of early transition metals to which it gave 2 to 4 eV, HSE06 missed the measured gap, mostly an edge of absorption, by 0.4 eV on average, and was usually too wide."}, "notes": ["The change that spin–orbit coupling makes to the gap is from HSE06 made self-consistent with it.", "Coordinates of k are in the reciprocal axes of the conventional cell.", "The remaining notes are on the crystal's structure and ground state.", "r²SCAN binds monovalent Cu in oxides too weakly against divalent Cu and the metal, by about 0.1 eV for each Cu atom in our test against measurement. So it makes Cu₂O unstable against CuO and Cu, though the real one is stable."], "structure": {"cell": {"a": 10.814, "b": 6.196, "c": 12.961, "beta": 106.21}, "sites": [["Cu", "4a", 0, 0, 0], ["Cu", "4b", 0, 0.5, 0], ["Ta", "4c", 0.25, 0.25, 0], ["Ta", "4e", 0, 0.6013, 0.25], ["Ta", "8f", 0.1814, 0.0568, 0.2515], ["O", "4e", 0, -0.0155, 0.25], ["O", "8f", 0.0813, 0.3669, 0.9078], ["O", "8f", 0.1228, 0.3603, 0.2502], ["O", "8f", 0.1571, 0.2638, 0.7225], ["O", "8f", 0.159, 0.0835, 0.09], ["O", "8f", 0.2351, 0.008, 0.9014]], "relaxed_in": "r²SCAN", "starting_structure": "a calculated one from the Materials Project"}, "values": {"band_gap_eV": 2.52, "gap_type": "indirect", "valence_top_at": "Γ", "conduction_bottom_at": "zone-boundary point k = (1, 0, 0)", "least_direct_gap_eV": 2.77, "least_direct_gap_at": "zone-boundary point k = (1, 0, 0)", "band_gap_with_spin_orbit_eV": 2.47, "least_direct_gap_with_spin_orbit_eV": 2.72}, "ground_state": {"method": "r²SCAN", "program": "dft", "energy_above_hull_meV_per_atom": 34, "band_gap_eV": 1.47, "band_gap_with_spin_orbit_eV": 1.42, "magnetic_order": "none"}, "run_times": {"this_property": ["HSE06 single point with band energies (34 atoms, 50 k-points, bands at 4 k-points): 43 s on 32 vCPUs (AMD EPYC).", "HSE06 single point with band energies (34 atoms, 15 k-points, bands at 1 k-point): 58 s on 16 vCPUs (Intel Xeon).", "HSE06+SOC single point with band energies (34 atoms, 15 k-points, bands at 1 k-point): 7.5 min on 8 vCPUs (AMD EPYC).", "Together these used 98 vCPU-minutes."]}}